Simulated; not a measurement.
{"formula": "SrYCu2O5", "space_group": "P4/mmm", "property": "effective masses", "method": {"name": "r²SCAN without spin–orbit coupling or phonons, as the bare bands' conductivity masses, averaged over each edge's carriers at 300 K", "program": "The DFT code and BoltzTraP2 26.3.1", "known_error": "Our tests don't cover masses that fail their checks, or that are from a gap under 0.1 eV."}, "notes": ["Carrier masses, by BoltzTraP2 on the DFT code's bands in r²SCAN without spin–orbit coupling, whose gap is 0.07 eV. They are averaged over the carriers in all of a band edge's valleys at 300 K, with one relaxation time. The figures in these notes are only a guide, and aren't given as values.", "The remaining notes are on the crystal's structure and ground state.", "r²SCAN can choose the wrong magnetic order, or give one to a crystal that really has none."], "caution": "Some of these results are doubtful; see the notes after them.", "structure": {"cell": {"a": 3.814, "c": 7.358}, "sites": [["Sr", "1a", 0, 0, 0], ["Y", "1b", 0, 0, 0.5], ["Cu", "2h", 0.5, 0.5, 0.2673], ["O", "1c", 0.5, 0.5, 0], ["O", "4i", 0, 0.5, 0.3064]], "relaxed_in": "r²SCAN", "starting_structure": "a calculated one from the Alexandria database"}, "values": {"electron_mass_mₑ": null, "hole_mass_mₑ": null}, "ground_state": {"method": "r²SCAN", "program": "dft", "energy_above_hull_meV_per_atom": 43, "magnetic_order": "antiferromagnetic"}, "notes_on_the_results": {"notes": ["Electrons: 0.55 mₑ in the ab plane and 4.95 along c, with a harmonic mean of 0.78. Their density-of-states mass, with all bands and valleys, is 1.43 mₑ. At the edge's own wavevector, the next band of its spin lies 0.23 eV higher. Among the states within 0.1 eV of the edge, that vertical distance falls to about 0.06 eV.", "Holes: 0.49 mₑ in the ab plane and 23.8 along c, with a harmonic mean of 0.73. Their density-of-states mass, with all bands and valleys, is 2.90 mₑ. At the edge's own wavevector, the next band of its spin lies 0.16 eV lower. Among the states within 0.1 eV of the edge, that vertical distance falls to about 0.05 eV.", "The magnetic cell is twice as large as the crystal's primitive cell. That folds the bands, so the next band can be the same one, brought from another wavevector.", "With a gap under 0.1 eV the masses are unsure, since a slight error in the levels could close it, or change a light mass greatly.", "The remaining notes are on the crystal's structure and ground state.", "The Cu ions lie on a symmetry axis and, by a rough count from the net moment, may have their d level partly filled, and no run started from a Jahn–Teller distortion that alternates from ion to ion. So r²SCAN could have missed a gap that needs such a distortion, or an order of the orbitals or charges.", "Without a U, the gap in r²SCAN of a compound with moments on an open d shell can be several times too narrow."]}, "run_times": {"this_property": ["r²SCAN single point with band energies, 6 runs (18 atoms, 400 k-points, spin-polarised): from 18 s (bands at 30 k-points) to 49 s (bands at 320 k-points) on 16 vCPUs (AMD EPYC), summing to 3.3 min.", "BoltzTraP2, band interpolation and Boltzmann transport (18 atoms, 10 bands, 528 irreducible k-points): 19 s on 4 vCPUs (AMD EPYC).", "Together these used 54 vCPU-minutes."]}}